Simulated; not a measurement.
{"formula": "C17H13NO2", "space_group": "P2_1", "property": "electric field gradients and quadrupole couplings", "method": {"name": "r²SCAN+rVV10", "program": "dft", "known_error": "In our tests on 74 crystals, 83 quadrupole couplings of various elements lay typically 10% from the measured ones, and within 25% four times in five, though small ones can be far off."}, "notes": ["The gradients are for atoms at rest. Vzz is the tensor's principal value of largest size. A coupling is the size of eQVzz/h, for the isotope's tabulated quadrupole moment Q (Stone, IAEA, INDC(NDS)-0833, 2021). A site's number counts its element's sites in the structure's order.", "Our tests had no ²H, and no ¹⁴N in a molecule. Where water or a CH₃, NH₃ or NH₄ group turns, a measured coupling is an average, and can be far smaller.", "The remaining notes are on the crystal's structure and ground state.", "In a crystal of molecules, the gap in r²SCAN+rVV10 was typically 35 to 45% narrower than by G₀W₀ in our tests."], "caution": "Some of these results are doubtful; see the notes after them.", "structure": {"cell": {"a": 5.09, "b": 13.857, "c": 8.37, "beta": 101.45}, "sites": [["C", "2a", -0.0072, 0, 0.3035], ["C", "2a", -0.0666, 0.0559, 0.7521], ["C", "2a", 0.0611, 0.3389, 0.9264], ["C", "2a", 0.115, 0.6615, 0.6502], ["C", "2a", 0.1581, 0.8421, 0.2188], ["C", "2a", 0.1779, 0.9172, 0.3336], ["C", "2a", 0.2347, 0.4935, 0.8337], ["C", "2a", 0.2634, 0.4167, 0.9455], ["C", "2a", 0.3495, 0.7683, 0.2415], ["C", "2a", 0.4071, 0.6407, 0.7221], ["C", "2a", 0.4315, 0.5655, 0.852], ["C", "2a", 0.3243, 0.9856, 0.9077], ["C", "2a", 0.3845, 0.9148, 0.4714], ["C", "2a", 0.3507, 0.0622, 0.0188], ["C", "2a", 0.4835, 0.4127, 0.0736], ["C", "2a", 0.4307, 0.3402, 0.5056], ["C", "2a", 0.4477, 0.2666, 0.6215], ["H", "2a", 0.0237, 0.7028, 0.7374], ["H", "2a", 0.1719, 0.5636, 0.1469], ["H", "2a", 0.2072, 0.5392, 0.36], ["H", "2a", 0.0378, 0.1231, 0.7364], ["H", "2a", 0.0999, 0.7065, 0.5414], ["H", "2a", 0.2025, 0.1191, 0.008], ["H", "2a", 0.2713, 0.3394, 0.3979], ["H", "2a", 0.3049, 0.2076, 0.6027], ["H", "2a", 0.3357, 0.7133, 0.1481], ["H", "2a", 0.3929, 0.9722, 0.5597], ["H", "2a", 0.5144, 0.7061, 0.7696], ["H", "2a", 0.5064, 0.353, 0.1588], ["H", "2a", 0.5086, 0.6135, 0.6268], ["O", "2a", 0.0779, 0.2726, 1.0257], ["O", "2a", 0.1167, 0.9771, 0.7799], ["N", "2a", 0.0496, 0.0759, 0.3927]], "relaxed_in": "r²SCAN+rVV10", "starting_structure": "a measured one from the Crystallography Open Database"}, "values": {"sites": {"C1": {"Vzz_1e21_V_per_m2": 3.0, "asymmetry": 0.08}, "C2": {"Vzz_1e21_V_per_m2": 4.53, "asymmetry": 0.09}, "C3": {"Vzz_1e21_V_per_m2": 4.58, "asymmetry": 0.2}, "C4": {"Vzz_1e21_V_per_m2": 2.14, "asymmetry": 0.29}, "C5": {"Vzz_1e21_V_per_m2": 2.43, "asymmetry": 0.32}, "C6": {"Vzz_1e21_V_per_m2": 2.98, "asymmetry": 0.27}, "C7": {"Vzz_1e21_V_per_m2": 2.08, "asymmetry": 0.36}, "C8": {"Vzz_1e21_V_per_m2": 2.56, "asymmetry": 0.26}, "C9": {"Vzz_1e21_V_per_m2": 3.35, "asymmetry": 0.11}, "C10": {"Vzz_1e21_V_per_m2": 0.63, "asymmetry": 0.98}, "C11": {"Vzz_1e21_V_per_m2": 3.47, "asymmetry": 0.08}, "C12": {"Vzz_1e21_V_per_m2": -3.6, "asymmetry": 0.06}, "C13": {"Vzz_1e21_V_per_m2": 3.24, "asymmetry": 0.13}, "C14": {"Vzz_1e21_V_per_m2": 2.31, "asymmetry": 0.27}, "C15": {"Vzz_1e21_V_per_m2": 2.24, "asymmetry": 0.16}, "C16": {"Vzz_1e21_V_per_m2": 3.38, "asymmetry": 0.08}, "C17": {"Vzz_1e21_V_per_m2": 3.11, "asymmetry": 0.08}, "H1": {"Vzz_1e21_V_per_m2": 2.55, "asymmetry": 0.04, "isotope": "2H", "quadrupole_coupling_size_MHz": 0.176, "highest_NQR_line_MHz": 0.134}, "H2": {"Vzz_1e21_V_per_m2": 2.69, "asymmetry": 0.09, "isotope": "2H", "quadrupole_coupling_size_MHz": 0.186, "highest_NQR_line_MHz": 0.144}, "H3": {"Vzz_1e21_V_per_m2": 2.81, "asymmetry": 0.09, "isotope": "2H", "quadrupole_coupling_size_MHz": 0.194, "highest_NQR_line_MHz": 0.15}, "H4": {"Vzz_1e21_V_per_m2": 2.72, "asymmetry": 0.09, "isotope": "2H", "quadrupole_coupling_size_MHz": 0.188, "highest_NQR_line_MHz": 0.145}, "H5": {"Vzz_1e21_V_per_m2": 2.7, "asymmetry": 0.05, "isotope": "2H", "quadrupole_coupling_size_MHz": 0.187, "highest_NQR_line_MHz": 0.143}, "H6": {"Vzz_1e21_V_per_m2": 2.77, "asymmetry": 0.09, "isotope": "2H", "quadrupole_coupling_size_MHz": 0.191, "highest_NQR_line_MHz": 0.148}, "H7": {"Vzz_1e21_V_per_m2": 2.81, "asymmetry": 0.06, "isotope": "2H", "quadrupole_coupling_size_MHz": 0.194, "highest_NQR_line_MHz": 0.148}, "H8": {"Vzz_1e21_V_per_m2": 2.85, "asymmetry": 0.07, "isotope": "2H", "quadrupole_coupling_size_MHz": 0.197, "highest_NQR_line_MHz": 0.151}, "H9": {"Vzz_1e21_V_per_m2": 2.85, "asymmetry": 0.03, "isotope": "2H", "quadrupole_coupling_size_MHz": 0.197, "highest_NQR_line_MHz": 0.149}, "H10": {"Vzz_1e21_V_per_m2": 2.88, "asymmetry": 0.04, "isotope": "2H", "quadrupole_coupling_size_MHz": 0.199, "highest_NQR_line_MHz": 0.152}, "H11": {"Vzz_1e21_V_per_m2": 2.74, "asymmetry": 0.03, "isotope": "2H", "quadrupole_coupling_size_MHz": 0.19, "highest_NQR_line_MHz": 0.144}, "H12": {"Vzz_1e21_V_per_m2": 2.92, "asymmetry": 0.05, "isotope": "2H", "quadrupole_coupling_size_MHz": 0.202, "highest_NQR_line_MHz": 0.154}, "H13": {"Vzz_1e21_V_per_m2": 2.57, "asymmetry": 0.03, "isotope": "2H", "quadrupole_coupling_size_MHz": 0.178, "highest_NQR_line_MHz": 0.134}, "O1": {"Vzz_1e21_V_per_m2": -17.4, "asymmetry": 0.17, "isotope": "17O", "quadrupole_coupling_size_MHz": 10.7, "highest_NQR_line_MHz": 3.2}, "O2": {"Vzz_1e21_V_per_m2": 17.0, "asymmetry": 0.66, "isotope": "17O", "quadrupole_coupling_size_MHz": 10.5, "highest_NQR_line_MHz": 2.95}, "N": {"Vzz_1e21_V_per_m2": -9.25, "asymmetry": 0.24, "Vzz_axis": "at 54° to its shortest bond (to C)", "isotope": "14N", "quadrupole_coupling_size_MHz": 4.57, "highest_NQR_line_MHz": 3.7}}}, "ground_state": {"method": "r²SCAN+rVV10", "program": "dft", "energy_above_hull_meV_per_atom": 200, "magnetic_order": "none"}, "notes_on_the_results": {"notes": ["By Löwdin's projections, N's p orbital along the axis of Vzz holds 1.60 electrons, and the two across it 1.14 each on average. These counts move charge from anions to cations, so they compare only between sites with like neighbours, and to about 0.03 electron. In our tests such counts followed large changes of a gradient, but not always those of about 10%.", "Where the asymmetry is near 1, Vzz's sign and axis say little.", "The remaining notes are on the crystal's structure and ground state.", "The crystal's relaxation moved far from the starting structure.", "Its volume ends 8% smaller and its cell's c ends 7% shorter than in the measured structure from which it began. The calculation leaves out thermal and zero-point expansion."]}, "run_times": {"this_property": ["r²SCAN+rVV10 single point with electric field gradients (66 atoms, 80 k-points): 53 s on 16 vCPUs (Intel Xeon).", "r²SCAN+rVV10 single point (66 atoms, 80 k-points): 82 s on 16 vCPUs (Intel Xeon).", "Together these used 36 vCPU-minutes."]}}